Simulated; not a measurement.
{"formula": "Lu6Si4O17", "space_group": "P2/c", "property": "electric field gradients and quadrupole couplings", "method": {"name": "r²SCAN", "program": "dft", "known_error": "In our tests on 74 crystals, 83 quadrupole couplings of various elements lay typically 10% from the measured ones, and within 25% four times in five, though small ones can be far off."}, "notes": ["The gradients are for atoms at rest. Vzz is the tensor's principal value of largest size. A coupling is the size of eQVzz/h, for the isotope's tabulated quadrupole moment Q (Stone, IAEA, INDC(NDS)-0833, 2021). A site's number counts its element's sites in the structure's order.", "Spin–orbit coupling is left out, which can move the gradients at and beside Lu. In our tests it moved some heavy elements' by next to nothing, and Bi's in Bi₂Se₃ by over half.", "The remaining notes are on the crystal's structure and ground state.", "The gap in r²SCAN is typically 20 to 30% too narrow, by our tests."], "caution": "Some of these results are doubtful; see the notes after them.", "values": {"sites": {"Lu1": {"Vzz_1e21_V_per_m2": -16.8, "asymmetry": 0.8, "isotope": "175Lu", "quadrupole_coupling_size_MHz": 1417, "highest_NQR_line_MHz": 283}, "Lu2": {"Vzz_1e21_V_per_m2": 18.9, "asymmetry": 0.62, "isotope": "175Lu", "quadrupole_coupling_size_MHz": 1592, "highest_NQR_line_MHz": 327}, "Lu3": {"Vzz_1e21_V_per_m2": 17.3, "asymmetry": 0.66, "isotope": "175Lu", "quadrupole_coupling_size_MHz": 1459, "highest_NQR_line_MHz": 298}, "Si1": {"Vzz_1e21_V_per_m2": 1.71, "asymmetry": 0.74}, "Si2": {"Vzz_1e21_V_per_m2": 1.01, "asymmetry": 0.36}, "O1": {"Vzz_1e21_V_per_m2": 7.9, "asymmetry": 0.51, "Vzz_axis": "at 21° to its shortest bond (to Si)", "isotope": "17O", "quadrupole_coupling_size_MHz": 4.89, "highest_NQR_line_MHz": 1.4}, "O2": {"Vzz_1e21_V_per_m2": 5.92, "asymmetry": 0.41, "Vzz_axis": "towards a neighbouring Si", "isotope": "17O", "quadrupole_coupling_size_MHz": 3.66, "highest_NQR_line_MHz": 1.07}, "O3": {"Vzz_1e21_V_per_m2": 5.07, "asymmetry": 0.27, "Vzz_axis": "towards a neighbouring Si", "isotope": "17O", "quadrupole_coupling_size_MHz": 3.14, "highest_NQR_line_MHz": 0.928}, "O4": {"Vzz_1e21_V_per_m2": 4.52, "asymmetry": 0.32, "Vzz_axis": "towards a neighbouring Si", "isotope": "17O", "quadrupole_coupling_size_MHz": 2.8, "highest_NQR_line_MHz": 0.824}, "O5": {"Vzz_1e21_V_per_m2": 5.0, "asymmetry": 0.58, "Vzz_axis": "towards a neighbouring Si", "isotope": "17O", "quadrupole_coupling_size_MHz": 3.1, "highest_NQR_line_MHz": 0.878}, "O6": {"Vzz_1e21_V_per_m2": 4.72, "asymmetry": 0.26, "Vzz_axis": "towards a neighbouring Si", "isotope": "17O", "quadrupole_coupling_size_MHz": 2.92, "highest_NQR_line_MHz": 0.866}, "O7": {"Vzz_1e21_V_per_m2": 4.03, "asymmetry": 0.58, "Vzz_axis": "towards a neighbouring Si", "isotope": "17O", "quadrupole_coupling_size_MHz": 2.5, "highest_NQR_line_MHz": 0.708}, "O8": {"Vzz_1e21_V_per_m2": 4.08, "asymmetry": 0.4, "Vzz_axis": "towards a neighbouring Si", "isotope": "17O", "quadrupole_coupling_size_MHz": 2.52, "highest_NQR_line_MHz": 0.735}, "O9": {"Vzz_1e21_V_per_m2": -1.38, "asymmetry": 0.66, "Vzz_axis": "at 24° to its shortest bond (to Lu)", "isotope": "17O", "quadrupole_coupling_size_MHz": 0.852, "highest_NQR_line_MHz": 0.238}}}, "structure": {"cell": {"a": 10.612, "b": 6.734, "c": 10.361, "beta": 112.04}, "sites": [["Lu", "4g", 0.0745, 0.1557, 0.4277], ["Lu", "4g", 0.3264, 0.4013, 0.6989], ["Lu", "4g", 0.4531, 0.2526, 0.0339], ["Si", "4g", 0.1139, 0.3664, 0.8952], ["Si", "4g", 0.2773, 0.0793, 0.2356], ["O", "2e", 0, 0.5466, 0.25], ["O", "4g", 0.0565, 0.1696, 0.9455], ["O", "4g", 0.1335, 0.1427, 0.2477], ["O", "4g", 0.1432, 0.4524, 0.5066], ["O", "4g", 0.2531, 0.3296, 0.8692], ["O", "4g", 0.2565, 0.0983, 0.6227], ["O", "4g", 0.3478, 0.2709, 0.1909], ["O", "4g", 0.3902, 0.0186, 0.3875], ["O", "4g", 0.4813, 0.4162, 0.61]], "relaxed_in": "r²SCAN", "starting_structure": "a guess, made by putting other elements into another crystal's structure, and relaxing or resizing it with learned potentials"}, "ground_state": {"method": "r²SCAN", "program": "dft", "energy_above_hull_meV_per_atom": 2, "magnetic_order": "none"}, "notes_on_the_results": {"notes": ["By Löwdin's projections, O1's p orbital along the axis of Vzz holds 1.59 electrons, and the two across it 1.80 each on average; O2's p orbital along the axis of Vzz holds 1.61 electrons, and the two across it 1.76 each on average; O3's p orbital along the axis of Vzz holds 1.62 electrons, and the two across it 1.75 each on average. These counts move charge from anions to cations, so they compare only between sites with like neighbours, and to about 0.03 electron. In our tests such counts followed large changes of a gradient, but not always those of about 10%.", "Where the asymmetry is near 1, Vzz's sign and axis say little."]}, "run_times": {"this_property": ["r²SCAN single point with electric field gradients (54 atoms, 60 k-points): 60 s on 16 vCPUs (AMD EPYC).", "r²SCAN single point (54 atoms, 60 k-points): 65 s on 16 vCPUs (AMD EPYC).", "Together these used 33 vCPU-minutes."]}}